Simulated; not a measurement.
{"formula": "ZrSiS", "space_group": "P4/nmm", "property": "the optical frequencies, with the atoms that move in each", "method": {"name": "lattice dynamics at Γ, starting from the crystal as relaxed in OFR2", "program": "VASP 6.6.1", "run_in": "OFR2", "as_run": ["VASP calculated the vibrations at Γ from displacements in OFR2, for the relaxed crystal."], "in_general": "The harmonic frequencies at the zone centre of the primitive cell are calculated in the ground state's own method and magnetic order, for a metal or an insulator. They leave out the longitudinal shift, anharmonicity and the rest of the zone, so they can't show that a crystal is stable. Against 15 or more crystals' measurements, r²SCAN's and HSE06's highest frequency was typically 2 or 3% off, more if soft. Our DFT code gives the force constants, or VASP the forces on displaced atoms, from which our own scripts take them. The scripts impose the crystal's symmetry and the acoustic sum rule, and find the modes."}, "notes": ["VASP calculated the vibrations at Γ from displacements in OFR2, for the relaxed crystal."], "structure": {"origin_choice": 2, "cell": {"a": 3.542, "c": 8.066}, "sites": [["Zr", "2c", 0.25, 0.25, 0.2696], ["Si", "2a", 0.75, 0.25, 0], ["S", "2c", 0.25, 0.25, 0.6209]], "relaxed_in": "OFR2", "starting_structure": "a measured one from the Crystallography Open Database"}, "values": {"lowest_optical_vibration_at_Γ_in_cm⁻¹": 132, "highest_vibration_at_Γ_without_the_longitudinal_shift_in_cm⁻¹": 345}, "notes_on_the_results": {"notes": ["Optical vibrations at Γ in cm⁻¹, each with the element that has the largest share of its kinetic energy: 132 (×2, 84% Zr), 197 (×2, 77% Si), 205 (84% Zr), 275 (79% S), 283 (×2, 62% S), 300 (84% S), 307 (100% Si), 314 (×2, 67% S), 345 (×2, 74% Si), 345 (76% Si).", "Each element's frequency in cm⁻¹, if one of its atoms moved in every primitive cell, all in step, with the other atoms held, as a root mean square over sites and directions: Zr 188, Si 283 and S 270. That leaves out the forces between an atom and its own copies, the nearest 3.5 Å away, so an atom that moved alone could be far faster. The root mean square of all the frequencies at Γ, with the three acoustic ones as zero, is 250 cm⁻¹."]}, "run_times": {"this_calculation": ["VASP, OFR2 forces in one displaced cell for Γ phonons, 12 runs (6 atoms, 864 k-points): 10 to 31 min each on 16 vCPUs, summing to 3.7 h."]}}